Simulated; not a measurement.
{"formula": "YRh2Ga", "space_group": "Fm-3m", "property": "orbital make-up of the electronic states", "method": {"name": "r²SCAN, with Löwdin's projections of the states", "program": "our DFT code", "known_error": "In our tests on 61 crystals, our DFT code and VASP agreed within 0.05 eV on a centre and 1 point on a share nine times in ten, but another choice of orbitals often changes a share by 10 to 60% of itself, and typically moves a centre by 0.1 eV, or by 0.3 for an early metal's d and 0.7 for a metal's p."}, "notes": ["Our DFT code projects the states on free atoms' orbitals, made orthogonal by Löwdin's method, and our own script averages over energy, so counts and shares are approximate.", "A shell's centre is the mean energy of the middle 80% of its filled states, over all its element's atoms, and its marks are the means around their 10% and 90% points. Its count includes its share of the bonds, so a formally empty shell has one too.", "Energies are from the Fermi level, and states are counted down to −12 eV, or −17 for Y 4d, Ga 4s and Ga 4p. A shell may have gaps between its marks, so its centre is a mean and needn't be a level. Weight in a distant band can pull a mark far out, and the centre too.", "Densities of states are of both spins, and are converged to about 5%, except beside narrow peaks and in dips. Those at the Fermi level are averaged over about 0.1 eV, so beside a steep edge they take in its tail.", "The rest of the states lies in shells that aren't named, such as most elements' outer s, or in no orbital, as between the atoms. Most metals' empty p shells aren't projected on, so their neighbours' counts and shares take in part of that weight.", "The d shell of Y is wide enough to take in part of the neighbours' states, so its weight in the filled states and at the Fermi level can be too high."], "structure": {"cell": {"a": 6.411}, "sites": [["Y", "4a", 0, 0, 0], ["Rh", "8c", 0.25, 0.25, 0.25], ["Ga", "4b", 0.5, 0.5, 0.5]], "relaxed_in": "r²SCAN", "starting_structure": "a calculated one from the Materials Project"}, "values": {"filled_shells": {"Y 4d": {"electrons_per_atom": 2.1, "centre_eV": -3.25, "lower_mark_eV": -6.3, "upper_mark_eV": -1.0}, "Rh 4d": {"electrons_per_atom": 8.4, "centre_eV": -2.77, "lower_mark_eV": -4.3, "upper_mark_eV": -1.6}, "Ga 4s": {"electrons_per_atom": 1.1, "centre_eV": -7.11, "lower_mark_eV": -8.2, "upper_mark_eV": -1.8}, "Ga 4p": {"electrons_per_atom": 2.1, "centre_eV": -3.51, "lower_mark_eV": -4.9, "upper_mark_eV": -1.0}}, "states_at_the_fermi_level_per_eV_per_atom": 0.16, "mean_states_per_eV_per_atom_in_ranges_from_the_fermi_level": {"−1.5 to 0 eV": 0.39, "−0.3 to 0 eV": 0.1, "0 to 0.3 eV": 0.44, "0 to 1.5 eV": 0.55}, "shares_at_the_fermi_level_percent": {"Rh 4d": 31, "Ga 4p": 30, "Y 4d": 30, "the rest": 7}, "states_at_the_fermi_level_per_eV_per_atom_of_its_element": {"Y 4d": 0.19, "Rh 4d": 0.099, "Ga 4s": 0.003, "Ga 4p": 0.19}}, "ground_state": {"method": "r²SCAN", "program": "our DFT code", "energy_above_hull_meV_per_atom": 59, "magnetic_order": "none"}, "repeats": [{"of": "the analysis of the shells", "report": ["Our own script projected VASP's r²SCAN states of our DFT code's structure on free atoms' orbitals, made orthogonal by Löwdin's method, so counts and shares are approximate.", "Filled states per atom, of the shells that this analysis covers, with their centre, and in brackets their mean energies around the 10% and the 90% mark: Y 4d, 2.2 electrons at −3.26 eV (−6.32 to −0.99); Rh 4d, 8.4 electrons at −2.76 eV (−4.28 to −1.57); Ga 4s, 1.1 electrons at −7.09 eV (−8.18 to −1.76); Ga 4p, 2.0 electrons at −3.50 eV (−4.88 to −0.99).", "Energies are from the Fermi level, and states are counted down to −12 eV, or −17 for Y 4d, Ga 4s and Ga 4p. A shell may have gaps between its marks, and a little weight in a distant band can pull either one far out. The d shell of Y is wide enough to take in part of its neighbours' states, so its count can be too high."]}, {"of": "the analysis of the Fermi level", "report": ["Our own script projected VASP's r²SCAN states of our DFT code's structure on free atoms' orbitals, made orthogonal by Löwdin's method, so counts and shares are approximate.", "States at the Fermi level, per eV and per atom of each element: Y 4d 0.189, Rh 4d 0.099, Ga 4s 0.003 and Ga 4p 0.190. So the states there are 30% Y 4d, 32% Rh 4d, 30% Ga 4p and 8% in other orbitals. The d shell of Y is wide enough to take in part of its neighbours' states, so its share can be too high.", "All the states, of both spins, per eV and atom: 0.157 at the Fermi level. Below it they average 0.100 over 0.3 eV and 0.395 over 1.5 eV, and above it 0.443 and 0.553.", "Within 1.5 eV of the Fermi level, and averaged over about 0.1 eV, that density is highest (1.02) at +0.35 eV, and stays above half of that from +0.18 to +0.78 eV. It is lowest (0.096) at −0.15 eV."]}], "notes_on_the_results": {"notes": ["Within 1.5 eV of the Fermi level the density of states, per eV and atom and averaged over about 0.1 eV, is highest (1.03) at +0.35 eV. It stays above half of that from +0.18 to +0.78 eV. Within 1.5 eV of the Fermi level it is lowest (0.097) at −0.15 eV.", "The remaining notes are on the crystal's structure and ground state.", "The crystal lies 59 meV per atom above another structure of this formula, one from Alexandria in space group R-3m."]}, "run_times": {"this_property": ["Our DFT code, r²SCAN single point with density of states (4 atoms, 10×10×10 k-mesh, 18×18×18 k-mesh for the density of states): 19 s on 4 vCPUs (Intel Xeon)."]}}